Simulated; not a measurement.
{"formula": "Cs2CdGe3S8", "space_group": "P2_12_12_1", "property": "the band gap in LAK, TASK, mTASK or HLE17, semilocal stand-ins for a hybrid", "method": {"name": "a meta-GGA made for gaps, starting from the crystal as relaxed in r²SCAN+rVV10", "program": "VASP 6.6.1", "settings": {"functional": "LAK"}, "run_in": "LAK", "in_general": "Each meta-GGA is self-consistent on the ground state's structure and magnetic order, without spin–orbit coupling. Against measured gaps, our mean signed errors for s–p semiconductors and for insulators over 4.5 eV were: TASK +0.1 and −0.5 eV, mTASK +0.4 and +0.5, LAK −0.2 and −2.4, HLE17 −0.3 and −1.7, and r²SCAN −0.6 and −2.5. All were low for oxides with empty d shells, and TASK averaged −0.7 in oxides and fluorides. VASP gives the levels, and our own scripts find the band edges. Any check in GPAW calls Libxc through a wrapper of our own for LAK and HLE17, and makes some of its PAW files afresh."}, "structure": {"cell": {"a": 7.422, "b": 12.317, "c": 17.122}, "sites": [["Cs", "4a", 0.2314, 0.1901, 0.3485], ["Cs", "4a", 0.2466, 0.1273, 0.9469], ["Cd", "4a", 0.026, 1, 0.6527], ["Ge", "4a", 0.0258, 0.5291, 0.3455], ["Ge", "4a", 0.2339, 0.5503, 0.6762], ["Ge", "4a", 0.2398, 0.5582, 0.017], ["S", "4a", 0.0025, 0.1216, 0.7713], ["S", "4a", 0.0056, 0.4186, 0.2383], ["S", "4a", 0.0088, 0.1201, 0.5319], ["S", "4a", 0.0095, 0.4094, 0.4477], ["S", "4a", 0.2137, 0.1309, 0.1506], ["S", "4a", 0.2153, 0.3744, 0.6377], ["S", "4a", 0.2317, 0.382, 0.0539], ["S", "4a", 0.2369, 0.3696, 0.8428]], "relaxed_in": "r²SCAN+rVV10", "starting_structure": "a measured one from the Crystallography Open Database"}, "values": {"band_gap_in_LAK_in_eV": 2.94, "excess_of_the_least_direct_gap_over_the_band_gap_in_LAK_in_eV": 0}, "notes_on_the_results": {"notes": ["Band gap in LAK, by VASP, on the structure that r²SCAN+rVV10 gave: 2.94 eV, direct, at a point near k = (0, 0.22, 0). Here k is in the reciprocal axes of the conventional cell.", "Band gap in r²SCAN+rVV10 itself, by our DFT code in the ground state: 2.69 eV, direct, at a point near k = (0, 0.22, 0)."]}, "run_times": {"this_calculation": ["VASP, LAK ground state and band-edge search (56 atoms, 8 k-points): 3.0 h on 16 vCPUs (AMD EPYC)."]}}